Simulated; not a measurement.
{"formula": "Cr2Se3", "space_group": "P-1", "property": "Bader charges", "method": {"name": "r²SCAN, with Bader's analysis of the density", "program": "our DFT code", "known_error": "In our tests on over 100 crystals, our DFT code's and VASP's mean charges of an element differed by 0.01 e in the median, and by about 0.3 e at most, in perchlorates, where our DFT code's match a calculation with all the electrons."}, "notes": ["Sites are numbered by element in the order of the structure's list, and are given only where an element's atoms differ by 0.05 e or more.", "A Bader charge is not an oxidation state: in a salt it's usually smaller, and in an alloy it also counts how the atoms share the space.", "Our own script averages the atoms' charges, and gives any maximum of the density on a bond between two like atoms of a non-metal or metalloid to those atoms.", "Electrons between the atoms, as in an electride, count as an atom's unless the density has a maximum there.", "The remaining notes are on the crystal's structure and ground state.", "Without a U, r²SCAN can turn an insulating sulfide or selenide with moments into a metal, as r²SCAN did GaV₄S₈ in our tests, though most such metals had no gap in HSE06 either.", "r²SCAN can give a metal moments that are too large, or that the real one lacks, and can choose the wrong order.", "r²SCAN's large moments on Cr made several metals' volumes over 5% too large in our tests."], "caution": "The crystal's structure or ground state is in some doubt; see the notes after the results.", "structure": {"cell": {"a": 6.913, "b": 7.306, "c": 8.624, "alpha": 90.61, "beta": 104, "gamma": 105.01}, "sites": [["Cr", "2i", 0.0106, 0.2593, 0.4823], ["Cr", "2i", 0.3103, 0.0658, 0.8412], ["Cr", "2i", 0.3231, 0.5928, 0.8271], ["Cr", "2i", 0.3294, 0.8269, 0.325], ["Se", "2i", 0.0508, 0.7584, 0.8111], ["Se", "2i", 0.0575, 0.2688, 0.7911], ["Se", "2i", 0.2752, 0.0624, 0.5291], ["Se", "2i", 0.271, 0.5745, 0.5262], ["Se", "2i", 0.3984, 0.0942, 0.1403], ["Se", "2i", 0.4118, 0.6108, 0.1331]], "relaxed_in": "r²SCAN", "starting_structure": "a calculated one from the Alexandria database"}, "values": {"mean_charges_e": {"Cr": 1.24, "Se": -0.83}, "charges_of_unlike_sites_e": {"Se1": -0.73, "Se2": -0.84, "Se3": -0.92, "Se4": -0.82, "Se5": -0.81, "Se6": -0.85}, "mean_basin_volumes_Å3": {"Cr": 10.7, "Se": 26.8}}, "ground_state": {"method": "r²SCAN", "program": "our DFT code", "energy_above_hull_meV_per_atom": 12, "magnetic_order": "ferromagnetic"}, "notes_on_the_results": {"notes": ["The remaining notes are on the crystal's structure and ground state.", "The crystal lies 12 meV per atom above another structure of this formula, a measured one (COD 1527062) in space group R-3."]}, "run_times": {"this_property": ["Our DFT code, r²SCAN single point with Bader charges (20 atoms, 320 k-points, spin-polarised): 6.9 min on 16 vCPUs (Intel Xeon)."]}}